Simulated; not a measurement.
{"formula": "NaYbP2S6", "space_group": "P-1", "property": "a calculation that gave no result", "of": "relaxed structure and ground state", "method": {"name": "r²SCAN-L", "program": "VASP 6.6.1", "in_general": "The crystal is relaxed with density functional theory in VASP, a plane-wave PAW code, using r²SCAN-L, a meta-GGA functional that takes the density's Laplacian in place of the orbitals' kinetic energy, with spin. DFT starts from a learned potential's guess (PET-MAD or PET-OMat) where that lies near the starting structure, and from the starting structure too where the guess goes far. A few collinear magnetic orders are tried wherever a moment survives, and the relaxation keeps the starting symmetry unless such an order lowers it. All this is at 0 K, for perfectly ordered crystals, without zero-point energy, spin–orbit coupling, a Hubbard U or long-range dispersion forces. VASP gives the energies, forces and stresses, and our own optimiser moves the atoms and the cell, with the stress corrected for the finite cutoff. With moments it converges badly in VASP at these settings. In our tests on 16 small magnets a tenth of its runs failed, and only four crystals had a result after four or more hours on 16 CPUs. Four elements that it doesn't take here converged in it to energies that seem too low by over 0.1 eV per atom, and a compound could do the same."}, "notes": ["Its times may leave out other runs that it had begun."], "structure": {"relaxed_in": null, "starting_structure": "a measured one from the Crystallography Open Database", "before_relaxation": {"space_group": "P-1", "cell": {"a": 6.824, "b": 7.037, "c": 9.107, "alpha": 87.17, "beta": 87.62, "gamma": 88.3}, "sites": [["Na", "2i", 0.0317, 0.1023, 0.2323], ["Yb", "2i", 0.4727, 0.6186, 0.2441], ["P", "2i", 0.15, 0.536, 0.5269], ["P", "2i", 0.4341, 0.8913, 0.9355], ["S", "2i", 0.153, 0.5268, 0.7489], ["S", "2i", 0.2023, 0.7959, 0.059], ["S", "2i", 0.2029, 0.7916, 0.4293], ["S", "2i", 0.3329, 0.3335, 0.4425], ["S", "2i", 0.3536, 0.3193, 0.0595], ["S", "2i", 0.3762, 0.0191, 0.7402]]}}, "notes_on_the_results": {"notes": ["The electrons did not reach self-consistency."]}, "run_times": {"this_calculation": ["VASP, r²SCAN-L single point, with its SCF unconverged (20 atoms, 12 k-points, spin-polarised, light settings): 48 min on 16 vCPUs (Intel Xeon).", "VASP, check of an input that wasn't run, unfinished: 2 s on 16 vCPUs (AMD EPYC).", "VASP, check of an input that wasn't run, unfinished, 2 runs: 2 to 3 s each on 32 vCPUs (AMD EPYC).", "VASP, r²SCAN-L single point, 2 runs (20 atoms, 12 k-points, spin-polarised, light settings): 5.2 to 21 min each on 16 vCPUs (Intel Xeon).", "The learned potential PET-OMat, finite-difference Hessian to precondition DFT's relaxation, 2 runs (20 atoms): 11 to 13 s each on 4 vCPUs (AMD EPYC).", "VASP, r²SCAN-L relaxation, with its SCF unconverged, 4 runs (20 atoms, spin-polarised): from 81 min (24 k-points) to 2.6 h (48 k-points) on 32 vCPUs, summing to 7.5 h.", "Together these used 260 vCPU-hours."]}}